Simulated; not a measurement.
{"material": "amorphous Hf₇₈Y₂₂ oxynitride with 33% N", "nominal_atomic_percent": {"Hf": 29.74, "N": 20.42, "O": 41.45, "Y": 8.39}, "how_its_cells_were_made": "The learned potential PET-MAD-S 1.6 cooled 6 melts of about 100 atoms (starting temperature 4500 K) at 99 to 300 K/ps, with its pressure corrected to DFT's, to 45% of their starting temperature, and then to 300 K in a few ps. VASP, in r²SCAN+rVV10 without spin, then relaxed each glass's atoms and volume at 0 K. Springs kept the hot anions from pairing. So fast a quench leaves more disorder than a real glass has, and the composition may really crystallise or unmix.", "cell": "Number 6 of 6. One cell's values scatter about the glass's.", "atoms_in_the_cell": {"Hf": 30, "N": 20, "O": 42, "Y": 8}, "structure": {"method": "A learned potential's quench, last relaxed in r²SCAN+rVV10 by our DFT code.", "cubic_cell_side_angstrom": 10.918, "positions_angstrom": {"Hf": [[10.87, 1.05, 10.11], [0.68, 8.41, 8.79], [6.21, 5.96, 0.25], [2.48, 2.97, 9.06], [6.84, 5.96, 5.27], [8.68, 6.11, 1.89], [3.57, 8.05, 6.22], [0.76, 6.58, 1.88], [9.12, 6.77, 7.54], [9.56, 7.88, 4.11], [4.18, 0.62, 4.1], [1.98, 2.72, 4.39], [2.07, 0.22, 6.68], [7.73, 3.93, 7.66], [1.82, 9.67, 0.81], [0.23, 1.17, 2.42], [1.77, 9.44, 3.77], [8.21, 0.73, 8.2], [10.78, 2.5, 7.35], [4.28, 4.19, 5.86], [5.87, 3.65, 2.56], [4.46, 0.58, 1.18], [8.94, 3.09, 4.8], [0.89, 5.41, 9.67], [9.6, 10.85, 5.23], [5.5, 2.74, 10.18], [3.32, 6.79, 0.24], [5.09, 1.36, 7.26], [2.67, 3.47, 1.28], [4.64, 5.45, 8.53]], "N": [[7.82, 6.86, 3.6], [8.5, 4.86, 5.94], [7.66, 7.3, 0.66], [1.4, 7.43, 10.48], [8.66, 2.1, 6.49], [2.47, 5.44, 1.69], [5.3, 4.87, 4.18], [9.55, 2.41, 8.97], [5.98, 4.85, 6.9], [1.31, 1.39, 8.46], [2.17, 8.08, 2.16], [4.31, 3.21, 8.24], [9.55, 1.33, 3.73], [4.94, 7.02, 9.84], [1.61, 0.74, 4.36], [2.89, 5.14, 9.75], [7.55, 4.52, 1.39], [3.58, 2.14, 5.78], [5.6, 10.78, 2.72], [3.87, 2.37, 2.75]], "O": [[9.77, 1.75, 0.93], [10.88, 9.38, 4.71], [5.11, 7.75, 4.81], [10.01, 7.89, 2.03], [8.6, 10.21, 6.84], [6.2, 2.07, 1.13], [0.46, 6.53, 7.98], [6.72, 2.22, 8.46], [8.95, 5.16, 8.77], [2.13, 7.49, 4.83], [2.61, 4.7, 4.75], [5.68, 0.49, 5.52], [9.09, 10.86, 9.79], [10.15, 7.19, 5.9], [0.19, 3.39, 5.37], [1.43, 0.9, 0.65], [1.95, 9.12, 7.37], [5.0, 8.53, 7.41], [3.73, 0.15, 7.93], [3.69, 9.72, 0.1], [0.38, 10.11, 2.25], [6.4, 10.69, 7.96], [3.49, 6.03, 6.86], [1.08, 4.09, 7.9], [7.86, 9.94, 1.41], [8.19, 9.51, 4.3], [9.59, 8.19, 8.89], [10.38, 5.53, 0.54], [10.75, 6.05, 3.59], [1.13, 3.02, 2.56], [3.54, 2.29, 10.73], [0.45, 9.9, 10.17], [7.23, 2.75, 3.74], [3.01, 10.58, 2.46], [5.42, 0.65, 10.23], [3.28, 9.92, 5.24], [4.98, 6.99, 1.68], [4.85, 4.31, 0.81], [0.93, 3.44, 10.58], [6.42, 4.57, 9.58], [7.46, 7.41, 6.65], [0.06, 0.56, 6.56]], "Y": [[4.98, 9.6, 9.26], [3.69, 6.41, 3.44], [9.25, 3.69, 10.84], [6.54, 8.6, 2.51], [7.68, 0.9, 2.35], [0.88, 5.69, 5.77], [6.64, 9.41, 6.11], [9.17, 8.96, 0.15]]}}, "density": {"method": "The volume that VASP's r²SCAN+rVV10 gave after the learned potential's quench.", "known_error": "It was 4% from the measured density (root mean square) in 45 oxide glasses and dense films.", "g_per_cm3": 8.95}, "thermal_conductivity": {"method": "Calculated by the harmonic theory of Allen and Feldman, in r²SCAN+rVV10 without spin, by our plane-wave PAW DFT code. That relaxed the cell's atoms again at its volume, to 0.003 eV/Å, and found its force constants by perturbation theory, at 500 eV and Γ. They were interpolated to 4×4×4 wavevectors, with the long-ranged forces of the Born charges. A mode's diffusivity sums its couplings to the others by the heat flux, and we gave that sum's delta function a Gaussian's standard deviation of 1.1 meV, which is four spacings of the lower half of the modes. The modes have Bose–Einstein statistics, and the structure is frozen at every temperature. Anharmonicity, the long free paths of sound waves, any electrons' heat and a film's interfaces are left out.", "known_error": "It usually reads low, and it failed its check on films. For about 55 bulk oxide glasses at room temperature, it gave a median 0.8 of the measured value, and 0.65 to 1.1 for eight in ten. About a quarter of those were measured as diffusivities, which we multiplied by our own heat capacities. For 19 oxide and nitride films the median was 0.8 too, but that range was 0.5 to 1.6, and it predicted the changes between one laboratory's films no better than assuming none. In–Zn and In–Ga–Zn oxides read 0.45 to 0.75, and no oxide of Hf or Zr could be checked. Other temperatures are nearly unchecked, and the cold values can be much lower still, as Si₃N₄'s was at 100 K.", "at_300_k_w_per_m_k": 0.798, "along_x_y_and_z_at_300_k_w_per_m_k": [0.793, 0.768, 0.833], "by_temperature_w_per_m_k": {"100 K": 0.401, "150 K": 0.547, "200 K": 0.659, "250 K": 0.74, "300 K": 0.798, "400 K": 0.869, "500 K": 0.909, "600 K": 0.932}}, "dielectric_response": {"method": "Perturbation theory in r²SCAN+rVV10 by our DFT code, on a shifted 2×2×2 mesh, with the ions' part from the harmonic modes at Γ. One soft mode can dominate that part in a cell.", "known_error": "These weren't themselves checked against measurements. In 356 oxide cells both constants were a median 2% above those of a method in VASP, whose static constant erred by about 25% against measured oxides. That one was 1.6 to 1.8 times too high for five of nine films with much La or Zr, and only 0.4 to 0.6 of the four highest measured constants, those of Nb₂O₅, SrTa₂O₆, LaLuO₃ and a bismuth borate.", "electronic_dielectric_constant": 5.31, "static_dielectric_constant": 23.8, "mean_born_charges_e": {"Hf": 4.69, "N": -3.17, "O": -2.62, "Y": 4.11}}, "notes_on_the_results": {"remarks": ["1 of the 6 melts showed Bragg peaks at first, and ended amorphous only when cooled again, faster."]}, "run_times": ["r²SCAN+rVV10 relaxation, perturbation theory with a field and Allen–Feldman sums in our DFT code (100 atoms): 1,051 s on 16 vCPUs (AMD EPYC)."]}